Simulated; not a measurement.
{"formula": "Co2O(PO4)", "space_group": "I4_1/amd", "property": "electric field gradients and quadrupole couplings", "method": {"name": "r²SCAN+U (U = 2.3 eV on Co)", "program": "dft", "known_error": "In our tests on 74 crystals, none a known magnet or with a U, 83 quadrupole couplings lay typically 10% from the measured ones, but small ones can be far off, and in four salts with nearly degenerate d orbitals Fe's Mössbauer splittings were mostly 1.6 to 3 times too large."}, "notes": ["The gradients are for atoms at rest. Vzz is the tensor's principal value of largest size. A coupling is the size of eQVzz/h, for the isotope's tabulated quadrupole moment Q (Stone, IAEA, INDC(NDS)-0833, 2021). A site's number counts its element's sites in the structure's order.", "The gradients are those of the magnetic state, whose order, uneven filling of the orbitals or slight distortion can give a site a gradient or an asymmetry that the structure's symmetry forbids. Where it makes a site's atoms differ, the largest is given. An NQR line leaves out the hyperfine field of that order, which would split it.", "The remaining notes are on the crystal's structure and ground state.", "A real form can lie above another if it is made at high pressure or temperature. DFT can also misrank two forms, as r²SCAN puts rutile above anatase, and hcp Co above bcc.", "r²SCAN+U can choose the wrong magnetic order, or give one to a crystal that really has none."], "caution": "Some of these results are doubtful; see the notes after them.", "values": {"sites": {"Co": {"Vzz_1e21_V_per_m2": 11.5, "asymmetry": 0.48, "Vzz_axis": "at 51° to its shortest bond (to O)", "isotope": "59Co", "quadrupole_coupling_size_MHz": 117, "highest_NQR_line_MHz": 24.5}, "P": {"Vzz_1e21_V_per_m2": 1.28, "asymmetry": 0.0}, "O1": {"Vzz_1e21_V_per_m2": -2.11, "asymmetry": 0.0, "isotope": "17O", "quadrupole_coupling_size_MHz": 1.3, "highest_NQR_line_MHz": 0.391}, "O2": {"Vzz_1e21_V_per_m2": 9.47, "asymmetry": 0.4, "isotope": "17O", "quadrupole_coupling_size_MHz": 5.86, "highest_NQR_line_MHz": 1.71}}}, "structure": {"origin_choice": 2, "cell": {"a": 5.371, "c": 12.039}, "sites": [["Co", "8c", 0, 0, 0], ["P", "4b", 0, 0.25, 0.375], ["O", "4a", 0, 0.75, 0.125], ["O", "16h", 0, 0.0098, 0.3059]], "relaxed_in": "r²SCAN+U (U = 2.3 eV on Co)", "starting_structure": "a calculated one from the Materials Project"}, "ground_state": {"method": "r²SCAN+U", "program": "dft", "energy_above_hull_meV_per_atom": 43, "magnetic_order": "antiferromagnetic"}, "notes_on_the_results": {"notes": ["By Löwdin's projections, Co's d orbitals hold 7.11 electrons, and dxy + dx²−y² − (dxz + dyz)/2 − dz² is +0.36, with z along the axis of Vzz. These counts move charge from anions to cations, so they compare only between sites with like neighbours, and to about 0.03 electron. A positive imbalance makes Vzz more positive, but uneven p orbitals, which aren't counted, often outweigh it.", "At P, O1 and O2, a coarser mesh of k-points may change the gradient by up to a quarter, or by 0.04 × 10²¹ V/m² where it is small.", "The remaining notes are on the crystal's structure and ground state.", "Another structure of this formula, one from the Materials Project in space group C2/c, lies 23 meV per atom below the crystal.", "The electrons with a U may settle in several states, and this is the lowest that a search found in this cell.", "The crystal comes out as a metal with its U, which suits insulators: a U favours moments, and an order of charges or orbitals that would open a gap can be missed."]}, "run_times": {"this_property": ["r²SCAN+U single point with electric field gradients, 2 runs (16 atoms, spin-polarised): 41 s (512 k-points) and 66 s (1,152 k-points) on 16 vCPUs (AMD EPYC).", "r²SCAN+U single point (16 atoms, 512 k-points, spin-polarised): 47 s on 16 vCPUs (AMD EPYC).", "Together these used 41 vCPU-minutes."]}}